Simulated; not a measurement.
{"formula": "Sc3TiIn4", "space_group": "P4/mmm", "property": "magnetic moments under pressure", "method": {"name": "r²SCAN, from cells of slightly less and more volume with the shape and atoms relaxed, at 0 K", "program": "dft", "known_error": "In our tests of r²SCAN on three strongly magnetic metals, the net moment's fall with pressure was within 12% of the measured one in two of them, but three times too small in YFe₂, and in 29 crystals whose d ln m/d ln V was 1 or more, another meta-GGA found no magnetic order in half, and typically differed by a factor of two in the rest."}, "notes": ["The remaining notes are on the crystal's structure and ground state.", "r²SCAN can give a metal moments that are too large, or that the real one lacks, and can choose the wrong order."], "structure": {"cell": {"a": 3.132, "c": 17.513}, "sites": [["Sc", "1a", 0, 0, 0], ["Sc", "2g", 0, 0, 0.2542], ["Ti", "1b", 0, 0, 0.5], ["In", "2h", 0.5, 0.5, 0.1271], ["In", "2h", 0.5, 0.5, 0.3816]], "relaxed_in": "r²SCAN", "starting_structure": "a calculated one from the Alexandria database"}, "values": {"log_moment_slope_with_log_volume": 0.82, "hydrostatic_bulk_modulus_GPa": 77.0}, "ground_state": {"method": "r²SCAN", "program": "dft", "energy_above_hull_meV_per_atom": 10, "magnetic_order": "ferrimagnetic"}, "notes_on_the_results": {"notes": ["With 2% less and more volume (steps of 0.02 in ln V), and the shape and atoms relaxed, in the same magnetic order, the pressure changes by +1.61 and −1.47 GPa, which is a bulk modulus of 77.0 GPa. Each 1% of volume changes a by 0.34% and c by 0.32%.", "The integral of the spin density's size, which is 0.41 μB per atom, changes by −1.62% when squeezed and by +1.67% when stretched, so d ln m/d ln V is 0.82. The net moment changes by +0.012 and −0.015 μB per formula unit."]}, "run_times": {"this_property": ["r²SCAN relaxation in a fixed cell, 5 runs (8 atoms, 484 k-points, spin-polarised): from 15 s (1 step) to 20 s (3 steps) on 16 vCPUs (AMD EPYC), summing to 87 s."]}}